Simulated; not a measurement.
{"material": "amorphous SiO₂/largely crystalline HfO₂ with an oxide layer of 75% Sm and 25% Ti", "family": "dipole layers between amorphous silica and largely crystalline hafnia", "design": {"dopant": "Ti", "codopant": "Sm", "share": 75}, "added_cations_1e14_per_cm2": {"Sm": 5.44, "Ti": 1.81}, "method": "Learned potentials made this structure. NEP89 quenched the two films, and PET-MAD relaxed them, and then, with every mass set to 25 u, melted the middle of the stack at 5000 K, held it at 3200 K for 4.5 ps, cooled it to 1400 K in 9 ps and then to 100 K, and relaxed it. r²SCAN in our DFT code at 500 eV (PAW, Γ point, dipole correction) then relaxed it for up to 12 steps, towards 0.12 eV/Å. Atoms tagged 0 stayed where the potentials put them, and those tagged 2 moved as one body. The undoped stacks' and crystalline oxides' values were calculated beforehand in our DFT code, with the same PAW files. A threshold shift is the vacuum step of a blank, which is the same stack with a layer of HfO₂, less this stack's. The learned potential is poor for open 4f shells, so it melted Y in place of Sm, and only the DFT relaxation tells the two apart. There Sm is trivalent, with its 4f electrons held in the core, so their levels are left out of the gap.", "check_against_measurements": "This method missed its check: for six elements, differences between mean shifts were 0.32 V off, where 0.25 was allowed and predicting no change gives 0.44. That supports a large change's direction, and not its size. The other quantities are unchecked. No measured shift was compared for Sm. Measured with Ti alone, in other stacks: about +0.25 V for 1 nm of its oxide (Maeng et al., Applied Physics Letters 96, 082905, 2010).", "limits": "There is no silicon channel, gate metal or fixed charge, and the layer was put at the interface by hand. The potentials have no explicit long-range electrostatics. PET-MAD's energies favour large dipoles more than r²SCAN's do, so it probably exaggerates differences between layers. The slab's free faces can set its gap. The melt's height is fixed by an assumed volume for each oxide, which the added thickness mostly repeats.", "note": "This is one small glass. Its step scatters from glass to glass by 0.6 to 1.2 V, depending on the layer, so only the mean of many is a prediction. A state's shares are as our DFT code divides it among the atoms, and another division would give other shares.", "caution": "Some of these results are doubtful; see the notes after them.", "zero_of_the_shifts": "The blank only adds HfO₂ to HfO₂, which should shift nothing, yet its vacuum step lies 0.26 ± 0.05 V from that of the stack with no layer, for an unknown cause. So the zero of these shifts is unsure by about that much, and those from the blank were mostly more negative than the measured ones.", "threshold_shift_of_all_cells_V": {"mean": -0.375, "standard_error": 0.073, "cells": 128, "mean_from_the_stack_with_no_layer": -0.11}, "r2SCAN": {"vacuum_step_hafnia_less_silica_eV": -0.814, "slab_gap_eV": 3.81, "highest_filled_state_shares": {"Si": 0.0, "O": 0.95, "Hf": 0.03, "Ti": 0.0, "Sm": 0.01}, "lowest_empty_state_shares": {"Si": 0.0, "O": 0.25, "Hf": 0.05, "Ti": 0.63, "Sm": 0.06}, "threshold_shift_V": -0.714, "largest_force_left_eV_per_angstrom": 0.105, "dopants": {"Sm": {"effective_coordination_number": 5.04, "oxygen_bond_angstrom": 2.318, "share_of_its_oxygens_on_Si": 0.29, "share_of_its_oxygens_on_Hf": 0.58}, "Ti": {"effective_coordination_number": 4.43, "oxygen_bond_angstrom": 1.871, "share_of_its_oxygens_on_Si": 0.0, "share_of_its_oxygens_on_Hf": 0.67}}, "Si_O_Si_bridges": 45, "oxygens_on_one_Si": 6, "O_O_bonds": 0}, "structure_from_the_learned_potentials": {"cell_angstrom": [10.5, 10.5, 29.0], "elements": "Si O O O O O O O O O Si O Si O O Si Si Si O O O O Si O O O O O Si O O Si O O O Si Si O O O O O O O O Si O Si O O Si Si Si O Si Si Si Si O O Si O O Si O O O Si O O Si O O O Hf Hf Hf O O Hf Hf O O O O Hf O O O Hf O O Hf O O O Hf O O Hf Hf Hf O Hf O O O O Hf O Hf O O O Hf Hf O O O O Hf O Hf O Hf O O O O Hf O O O O O O O Hf O O O O Hf Hf O Ti Sm O O Sm O O O Sm Sm O O Sm O Ti O O O Sm O", "tags": "101111111000101100001001001001001111110001001000101111111000110011000111211211111111222211121212121221211221222221112122212122121222112111211222111111111111111111111", "positions_angstrom": [[7.577, 4.43, 13.014], [1.604, 3.578, 8.501], [8.954, 1.522, 9.64], [0.057, 3.145, 10.56], [8.007, 5.265, 11.68], [8.094, 9.628, 9.653], [7.441, 0.206, 11.985], [5.345, 4.866, 10.524], [5.598, 9.396, 10.47], [5.848, 6.997, 8.864], [1.526, 3.075, 6.968], [8.261, 9.441, 5.237], [7.62, 1.233, 13.258], [1.726, 1.472, 6.903], [9.829, 6.967, 11.929], [0.53, 8.1, 11.882], [8.939, 3.014, 5.883], [4.393, 4.19, 6.91], [9.164, 0.213, 7.36], [5.529, 4.785, 5.851], [4.255, 1.065, 10.389], [5.599, 0.946, 6.065], [9.341, 0.075, 5.742], [0.21, 8.847, 13.292], [7.541, 5.536, 7.421], [2.897, 3.779, 6.304], [4.73, 2.849, 12.22], [0.413, 10.182, 5.48], [8.28, 0.438, 8.68], [1.927, 7.327, 12.163], [4.138, 5.215, 8.143], [7.196, 8.347, 5.869], [1.548, 5.285, 10.552], [7.497, 8.013, 11.644], [0.934, 0.717, 9.607], [10.315, 1.539, 10.509], [1.444, 9.696, 9.371], [6.0, 4.806, 13.159], [1.435, 9.415, 7.72], [3.192, 10.084, 5.832], [8.231, 4.339, 5.18], [10.352, 0.952, 11.978], [5.116, 2.912, 7.606], [6.744, 0.899, 8.395], [8.451, 6.721, 9.561], [7.1, 5.345, 5.861], [7.702, 2.66, 6.907], [7.386, 6.855, 8.365], [2.932, 9.429, 9.942], [7.171, 6.848, 5.181], [1.46, 3.742, 10.09], [4.769, 5.937, 9.432], [3.57, 1.874, 11.616], [6.298, 0.978, 14.175], [4.376, 10.119, 9.685], [8.401, 6.73, 11.162], [7.142, 9.482, 10.968], [1.708, 10.411, 6.464], [7.702, 8.119, 7.398], [9.097, 1.572, 5.091], [4.891, 4.446, 12.052], [3.522, 5.259, 12.368], [4.488, 10.1, 8.061], [6.295, 1.896, 7.204], [0.529, 8.765, 10.393], [2.974, 1.055, 12.886], [5.653, 8.899, 5.887], [4.717, 10.113, 6.452], [10.487, 3.394, 6.394], [2.57, 2.912, 10.897], [2.658, 6.162, 11.339], [3.64, 6.781, 10.213], [4.715, 6.023, 23.909], [1.11, 5.998, 20.12], [5.274, 2.688, 17.923], [6.154, 9.526, 22.382], [0.041, 6.037, 18.14], [1.338, 4.335, 18.014], [6.181, 6.099, 16.587], [7.72, 0.793, 19.75], [10.239, 9.468, 18.569], [9.878, 6.182, 16.251], [3.278, 0.23, 17.785], [3.917, 4.501, 17.888], [2.273, 6.025, 23.857], [0.903, 2.526, 22.377], [9.966, 9.525, 23.908], [5.039, 0.776, 22.091], [6.628, 6.144, 20.171], [4.992, 9.605, 18.462], [8.915, 9.622, 20.215], [10.288, 7.776, 22.094], [2.518, 7.743, 19.729], [5.04, 7.774, 22.095], [3.631, 9.483, 19.964], [10.289, 4.276, 22.093], [7.671, 8.01, 19.838], [2.273, 2.526, 23.85], [6.058, 0.853, 18.368], [8.82, 4.274, 23.486], [6.157, 2.525, 22.387], [7.805, 3.97, 19.886], [9.966, 6.025, 23.908], [5.264, 6.089, 18.523], [1.113, 9.395, 20.2], [5.039, 4.274, 22.094], [2.315, 0.773, 21.895], [2.375, 5.553, 15.574], [0.904, 6.026, 22.382], [2.273, 9.529, 23.855], [3.567, 4.273, 23.483], [7.524, 2.528, 23.864], [7.567, 4.271, 21.902], [6.384, 2.521, 20.275], [2.516, 4.199, 19.729], [2.552, 3.87, 16.443], [7.567, 0.781, 21.902], [1.369, 2.582, 20.333], [7.566, 7.775, 21.901], [4.714, 9.524, 23.906], [3.567, 0.774, 23.48], [8.946, 4.87, 18.464], [6.154, 6.024, 22.384], [3.674, 2.434, 19.33], [3.568, 7.774, 23.484], [7.524, 9.529, 23.855], [6.366, 7.992, 18.229], [2.317, 4.277, 21.896], [6.322, 9.56, 20.219], [8.818, 7.775, 23.485], [9.968, 2.524, 23.906], [10.288, 0.775, 22.09], [1.297, 7.776, 18.038], [5.552, 9.78, 16.377], [4.715, 2.523, 23.909], [8.898, 2.377, 19.759], [3.726, 6.027, 19.937], [2.4, 0.825, 19.747], [7.524, 6.026, 23.857], [3.915, 7.712, 17.905], [8.572, 0.039, 17.98], [2.316, 7.775, 21.9], [0.904, 9.525, 22.381], [8.82, 0.775, 23.485], [4.634, 7.723, 14.97], [1.666, 0.432, 16.723], [4.239, 0.766, 14.815], [8.322, 5.098, 14.289], [6.389, 4.309, 18.419], [0.577, 0.467, 13.866], [2.525, 9.928, 15.276], [7.032, 2.614, 16.603], [0.879, 0.743, 18.436], [9.287, 7.211, 14.486], [7.516, 0.505, 16.156], [9.273, 7.582, 18.71], [8.842, 0.854, 14.295], [2.742, 7.686, 15.975], [0.231, 9.811, 16.439], [6.049, 7.915, 15.98], [7.781, 2.823, 12.835], [1.543, 2.014, 15.742], [4.19, 2.542, 16.188], [7.818, 4.654, 16.516], [7.648, 8.325, 15.197]]}, "structure_after_r2SCAN": {"cell_angstrom": [10.5, 10.5, 29.0], "elements": "Si O O O O O O O O O Si O Si O O Si Si Si O O O O Si O O O O O Si O O Si O O O Si Si O O O O O O O O Si O Si O O Si Si Si O Si Si Si Si O O Si O O Si O O O Si O O Si O O O Hf Hf Hf O O Hf Hf O O O O Hf O O O Hf O O Hf O O O Hf O O Hf Hf Hf O Hf O O O O Hf O Hf O O O Hf Hf O O O O Hf O Hf O Hf O O O O Hf O O O O O O O Hf O O O O Hf Hf O Ti Sm O O Sm O O O Sm Sm O O Sm O Ti O O O Sm O", "tags": "101111111000101100001001001001001111110001001000101111111000110011000111211211111111222211121212121221211221222221112122212122121222112111211222111111111111111111111", "positions_angstrom": [[7.593, 4.51, 12.901], [1.604, 3.578, 8.501], [8.954, 1.594, 9.546], [0.072, 3.178, 10.569], [7.982, 5.326, 11.552], [8.118, 9.639, 9.647], [7.42, 0.272, 11.903], [5.321, 4.859, 10.509], [5.598, 9.405, 10.456], [5.848, 6.997, 8.864], [1.526, 3.075, 6.968], [8.261, 9.441, 5.237], [7.61, 1.346, 13.127], [1.726, 1.472, 6.903], [9.863, 7.004, 11.848], [0.549, 8.149, 11.815], [8.939, 3.014, 5.883], [4.393, 4.19, 6.91], [9.164, 0.213, 7.36], [5.529, 4.785, 5.851], [4.305, 1.122, 10.354], [5.599, 0.946, 6.065], [9.341, 0.075, 5.742], [0.227, 8.912, 13.207], [7.541, 5.536, 7.421], [2.897, 3.779, 6.304], [4.683, 2.885, 12.257], [0.413, 10.182, 5.48], [8.28, 0.438, 8.68], [1.949, 7.397, 12.113], [4.138, 5.215, 8.143], [7.196, 8.347, 5.869], [1.532, 5.348, 10.524], [7.529, 8.057, 11.638], [0.946, 0.777, 9.544], [10.301, 1.58, 10.429], [1.454, 9.75, 9.349], [6.015, 4.853, 13.115], [1.435, 9.415, 7.72], [3.192, 10.084, 5.832], [8.231, 4.339, 5.18], [10.253, 0.92, 11.85], [5.116, 2.912, 7.606], [6.744, 0.899, 8.395], [8.501, 6.79, 9.51], [7.1, 5.345, 5.861], [7.702, 2.66, 6.907], [7.386, 6.855, 8.365], [2.929, 9.504, 9.96], [7.171, 6.848, 5.181], [1.451, 3.803, 10.073], [4.762, 5.942, 9.425], [3.56, 1.935, 11.54], [6.284, 1.151, 14.03], [4.387, 10.154, 9.682], [8.43, 6.789, 11.106], [7.143, 9.511, 10.945], [1.708, 10.411, 6.464], [7.702, 8.119, 7.398], [9.097, 1.572, 5.091], [4.874, 4.477, 12.045], [3.515, 5.308, 12.348], [4.488, 10.1, 8.061], [6.295, 1.896, 7.204], [0.528, 8.806, 10.333], [2.863, 1.114, 12.744], [5.653, 8.899, 5.887], [4.717, 10.113, 6.452], [10.487, 3.394, 6.394], [2.624, 3.011, 10.811], [2.661, 6.206, 11.31], [3.643, 6.814, 10.182], [4.67, 6.271, 23.789], [1.062, 6.251, 20.012], [5.255, 2.919, 17.822], [6.108, 9.774, 22.262], [0.001, 6.28, 18.071], [1.298, 4.596, 17.901], [6.077, 6.328, 16.452], [7.664, 1.038, 19.653], [10.184, 9.69, 18.507], [9.917, 6.413, 16.161], [3.218, 0.469, 17.645], [3.867, 4.742, 17.792], [2.228, 6.273, 23.738], [0.858, 2.773, 22.257], [9.92, 9.773, 23.789], [4.994, 1.024, 21.971], [6.57, 6.385, 20.055], [4.94, 9.828, 18.35], [8.858, 9.845, 20.136], [10.242, 8.023, 21.974], [2.476, 7.988, 19.624], [4.995, 8.022, 21.975], [3.577, 9.73, 19.841], [10.244, 4.524, 21.973], [7.606, 8.245, 19.721], [2.228, 2.773, 23.73], [6.004, 1.063, 18.252], [8.774, 4.521, 23.366], [6.111, 2.773, 22.267], [7.746, 4.217, 19.783], [9.92, 6.272, 23.788], [5.201, 6.317, 18.409], [1.067, 9.639, 20.097], [4.994, 4.522, 21.974], [2.27, 1.02, 21.775], [2.333, 5.661, 15.371], [0.859, 6.274, 22.263], [2.228, 9.776, 23.735], [3.522, 4.52, 23.363], [7.479, 2.776, 23.745], [7.522, 4.518, 21.782], [6.319, 2.768, 20.14], [2.472, 4.438, 19.609], [2.511, 4.062, 16.342], [7.522, 1.028, 21.782], [1.324, 2.828, 20.206], [7.521, 8.023, 21.781], [4.669, 9.772, 23.786], [3.522, 1.021, 23.36], [8.911, 5.136, 18.404], [6.108, 6.272, 22.264], [3.614, 2.667, 19.203], [3.523, 8.021, 23.364], [7.478, 9.776, 23.735], [6.316, 8.225, 18.102], [2.272, 4.524, 21.776], [6.265, 9.793, 20.101], [8.773, 8.022, 23.365], [9.922, 2.771, 23.786], [10.242, 1.022, 21.971], [1.243, 8.026, 17.946], [5.446, 9.981, 16.264], [4.669, 2.77, 23.789], [8.835, 2.627, 19.652], [3.679, 6.275, 19.831], [2.349, 1.075, 19.633], [7.479, 6.274, 23.737], [3.857, 7.936, 17.792], [8.559, 0.298, 17.945], [2.271, 8.022, 21.78], [0.859, 9.773, 22.261], [8.774, 1.022, 23.365], [4.563, 7.96, 14.786], [1.595, 0.642, 16.642], [4.194, 0.972, 14.732], [8.366, 5.212, 14.136], [6.347, 4.554, 18.298], [0.595, 0.605, 13.799], [2.402, 10.117, 15.17], [6.963, 2.798, 16.503], [0.822, 0.975, 18.334], [9.229, 7.424, 14.362], [7.515, 0.621, 16.052], [9.211, 7.823, 18.6], [8.824, 0.988, 14.163], [2.599, 7.864, 15.812], [0.117, 10.048, 16.334], [5.939, 8.127, 15.846], [7.806, 2.918, 12.661], [1.533, 2.224, 15.651], [4.174, 2.803, 16.093], [7.792, 4.854, 16.394], [7.551, 8.58, 15.111]]}, "notes_on_the_results": {"known_limit": "Where our DFT code holds a lanthanide's 4f shell in the core, it uses pslibrary's PAW files with an added f projector. That projector was set by agreement with VASP, so a repeat in VASP isn't wholly independent. "}, "run_times": ["melt and quench of 2 cells with the learned potential PET-MAD, 64 runs (165 atoms): 2,816 to 5,030 s each on 4 vCPUs (AMD EPYC, Intel Xeon).", "r²SCAN relaxation in our DFT code, 128 runs (165 atoms): 167 to 1,316 s each on 16 vCPUs (AMD EPYC, Intel Xeon).", "HSE06 single point in our DFT code, 4 runs (165 atoms): 504 to 948 s each on 16 vCPUs (AMD EPYC, Intel Xeon)."]}